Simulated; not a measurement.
{"formula": "Li4BiSc3S8", "space_group": "R-3m", "property": "orbital make-up of the electronic states", "method": {"name": "r²SCAN, with Löwdin's projections of the states", "program": "our DFT code", "known_error": "In our tests on 61 crystals, our DFT code and VASP agreed within 0.05 eV on a centre and 1 point on a share nine times in ten, but another choice of orbitals often changes a share by 10 to 60% of itself, and typically moves a centre by 0.1 eV, or by 0.3 for an early metal's d and 0.7 for a metal's p."}, "notes": ["Our DFT code projects the states on free atoms' orbitals, made orthogonal by Löwdin's method, and our own script averages over energy, so counts and shares are approximate.", "A shell's centre is the mean energy of the middle 80% of its filled states, over all its element's atoms, and its marks are the means around their 10% and 90% points. Its count includes its share of the bonds, so a formally empty shell has one too.", "Energies are from the valence-band top, and states are counted down to −17 eV. A shell may have gaps between its marks, so its centre is a mean and needn't be a level. Weight in a distant band can pull a mark far out, and the centre too.", "The shares of the highest filled and the lowest empty state are means over any states that are degenerate with them. Those within 0.3 eV can differ, since a flatter band nearby can outweigh that state.", "The rest of the states lies in shells that aren't named, such as most elements' outer s, or in no orbital, as between the atoms. Most metals' empty p shells aren't projected on, so their neighbours' counts and shares take in part of that weight.", "The d shell of Sc is wide enough to take in part of the neighbours' states, so its weight in the filled states can be too high.", "These states are calculated without spin–orbit coupling, which would split Bi 6p."], "caution": "The crystal's structure or ground state is in some doubt; see the notes after the results.", "structure": {"cell": {"a": 7.554, "c": 18.369}, "sites": [["Li", "3a", 0, 0, 0], ["Li", "9e", 0.5, 0, 0], ["Bi", "3b", 0, 0, 0.5], ["Sc", "9d", 0.5, 0, 0.5], ["S", "6c", 0, 0, 0.2457], ["S", "18h", 0.1581, 0.8419, 0.0849]], "relaxed_in": "r²SCAN", "starting_structure": "a calculated one from the Alexandria database"}, "values": {"filled_shells": {"Bi 6s": {"electrons_per_atom": 2.0, "centre_eV": -9.52, "lower_mark_eV": -13.6, "upper_mark_eV": -0.8}, "Bi 6p": {"electrons_per_atom": 2.1, "centre_eV": null, "lower_mark_eV": null, "upper_mark_eV": -2.4}, "Sc 3d": {"electrons_per_atom": 1.6, "centre_eV": null, "lower_mark_eV": null, "upper_mark_eV": -1.3}, "S 3p": {"electrons_per_atom": 5.0, "centre_eV": -2.37, "lower_mark_eV": -4.1, "upper_mark_eV": -1.0}}, "shares_within_0.3_eV_of_the_valence_band_top_percent": {"S 3p": 72, "Bi 6s": 15, "Sc 3d": 10, "Bi 6p": 1, "the rest": 2}, "shares_within_0.3_eV_of_the_conduction_band_bottom_percent": {"Sc 3d": 86, "S 3p": 6, "the rest": 8}, "shares_of_the_highest_filled_state_percent": {"S 3p": 73, "Bi 6s": 15, "Sc 3d": 10, "the rest": 2}, "shares_of_the_lowest_empty_state_percent": {"Sc 3d": 87, "S 3p": 5, "the rest": 8}}, "ground_state": {"method": "r²SCAN", "program": "our DFT code", "energy_above_hull_meV_per_atom": 21, "magnetic_order": "none"}, "notes_on_the_results": {"notes": ["Part of Bi 6p lies far down, among the s bands, which pull its lower mark down to −12.3 eV, and can pull its centre too, which comes out at −5.14 eV, so neither is given as a value.", "Part of Sc 3d lies far down, among the s bands, which pull its lower mark down to −9.4 eV, and can pull its centre too, which comes out at −2.93 eV, so neither is given as a value.", "The remaining notes are on the crystal's structure and ground state.", "Spin–orbit coupling narrows the gap in r²SCAN little, if at all. In our tests on such compounds of Pb, Bi or Po, that gap was typically 20 to 30% narrower than HSE06's, which may itself be too wide."]}, "run_times": {"this_property": ["Our DFT code, r²SCAN single point with density of states (16 atoms, 4×4×4 k-mesh, 9×9×9 k-mesh for the density of states): 21 s on 16 vCPUs (Intel Xeon)."]}}